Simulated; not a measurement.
{"formula": "Sn2Sb2Te4S", "space_group": "P-3m1", "property": "band gap", "method": {"name": "HSE06, without phonons or spin–orbit coupling, but for the values that name the coupling", "program": "dft"}, "notes": ["The change that spin–orbit coupling makes to the gap is from HSE06 made self-consistent with it.", "The gap with the coupling is the one to compare with measurement.", "In our tests on 16 gaps under 4 eV, HSE06 with the coupling was 0.2 eV narrower than measured on average, and it can be 1 eV narrower in an ionic crystal."], "caution": "Some of these results are doubtful; see the notes after them.", "values": {"band_gap_eV": 0.34, "gap_type": "direct", "valence_top_at": "Γ", "conduction_bottom_at": "Γ", "least_direct_gap_eV": 0.34, "band_gap_with_spin_orbit_eV": 0.08, "least_direct_gap_with_spin_orbit_eV": 0.08}, "structure": {"cell": {"a": 4.288, "c": 17.281}, "sites": [["Sn", "2d", "1/3", "2/3", 0.0904], ["Sb", "2c", 0, 0, 0.3161], ["Te", "2d", "1/3", "2/3", 0.4135], ["Te", "2d", "1/3", "2/3", 0.7998], ["S", "1a", 0, 0, 0]], "relaxed_in": "r²SCAN+rVV10", "starting_structure": "a calculated one, made by putting other elements into a structure from the Materials Project or the Crystallography Open Database and relaxing it with the learned potential PET-OMat"}, "ground_state": {"method": "r²SCAN+rVV10", "program": "dft", "energy_above_hull_meV_per_atom": 29, "band_gap_eV": 0.21, "band_gap_with_spin_orbit_eV": 0.0, "magnetic_order": "none"}, "notes_on_the_results": {"notes": ["In so narrow a gap the coupling may have inverted the bands, which this calculation doesn't check."], "on_the_method": {"known_error": "In our tests on 27 semiconductors to which it gave under 1 eV, HSE06 missed the measured gap by 0.2 eV on average."}}, "run_times": {"this_property": ["HSE06 single point with band energies, 7 runs (9 atoms): from 20 s (36 k-points, bands at 3 k-points) to 68 s (98 k-points, bands at 9 k-points) on 16 vCPUs (AMD EPYC), summing to 4.4 min.", "HSE06+SOC single point (9 atoms, 36 k-points): 4.2 min on 16 vCPUs (AMD EPYC).", "HSE06+SOC single point with band energies, 3 runs (9 atoms, 36 k-points, bands at 3 k-points): 2.9 to 3.0 min each on 32 vCPUs (AMD EPYC), summing to 8.8 min.", "Together these used 7.0 vCPU-hours."]}}